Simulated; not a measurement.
{"formula": "CoMnO3", "space_group": "R-3", "property": "lattice thermal conductivity", "of": {"temperature_K": 300}, "method": {"name": "the phonons' Boltzmann equation with three-phonon, four-phonon and isotope scattering but none by spins, and wave-like tunnelling between branches, on forces from r²SCAN+U", "program": "The DFT code, phono3py 4.13 and FourPhonon 1.3, with our own scripts for the force constants", "known_error": "In our test of r²SCAN near 300 K on 44 crystals that are bonded in three dimensions, it lay typically 13% above single crystals' measured values and 50% above polycrystals', and one in ten was off by a factor of 2. None of those was a metal or a magnet, or held hydrogen."}, "notes": ["The crystal is taken as perfectly ordered, and any mixing of its elements on one kind of site, as in a solid solution, would usually lower the conductivity, and greatly if their masses differ widely.", "The conductivity is a mean over directions, for the perfect lattice as it is at 0 K, whether or not that survives to this temperature.", "The force constants were fitted to the forces in 142 randomly displaced supercells, with Born charges found by perturbation theory with PBEsol+U, on the crystal as relaxed in that, with a U of 3.32 eV on Co and 3.9 eV on Mn.", "The forces are those of the ferrimagnetic state that was calculated, at 0 K. Heat that the spins carry is left out, and so is their scattering of phonons. That scattering would lower the lattice's part, above all where the spins are disordered. In our test at 300 K, MnF₂, MnO and MnTe, and NiO and Fe₂O₃ with a U, came out at 0.7 to 1.4 times their measured conductivities, but Cr₂O₃ at 3.4 times.", "The strongest bonds set the cubic forces' share, which says little of a loosely held atom.", "The carriers' medians are weighted by the heat that each mode carries, and that of the free path needn't be the product of the other two. These medians follow whichever modes still carry the heat, so more scattering can raise them.", "Branches are counted from the lowest at each wavevector.", "The phonons' mesh has 1,089 wavevectors, and a listed mode's share of the heat is that of all its equivalent wavevectors together. The modes nearest Γ also stand for the longer waves that the mesh misses, so their shares, and those of the lowest frequencies, depend on the mesh.", "Tunnelling between branches is in the conductivity, and is left out of the shares of the heat and of the medians.", "The grains' walls are taken to scatter every phonon. The values by axis within one grain have the bulk crystal's tunnelling.", "The heat capacity and the diffusivity too are the vibrations' alone.", "Wavevectors q are in the reciprocal axes of the conventional cell.", "The remaining notes are on the crystal's structure and ground state.", "In our tests on oxides, the gap in r²SCAN with a U missed measured ones by 0.5 eV on average, and was about as often too wide as too narrow.", "r²SCAN+U can choose the wrong magnetic order, or give one to a crystal that really has none."], "values": {"conductivity_W_per_m_K": 18, "conductivity_by_axis_W_per_m_K": {"a": 20, "b": 20, "c": 15}, "isotopically_pure_conductivity_W_per_m_K": 18, "conductivity_in_100_nm_grains_W_per_m_K": 10, "conductivity_by_axis_within_one_100_nm_grain_W_per_m_K": {"a": 11, "b": 11, "c": 8.3}, "frequency_below_which_heat_is_carried_in_100_nm_grains_cm-1": {"50%": 119, "90%": 260}, "percent_of_heat_by_the_lowest_three_branches_in_100_nm_grains": 72, "lattice_thermal_diffusivity_mm2_per_s": 5.9, "isochoric_heat_capacity_MJ_per_m3_K": 3.13, "heat_carriers": {"median_free_path_nm": 66, "median_speed_km_per_s": 3.9, "median_lifetime_ps": 15, "percent_of_heat_capacity_that_carries_half_the_heat": 0.83}, "frequency_below_which_heat_is_carried_cm-1": {"50%": 90, "90%": 206}, "percent_of_heat_by_frequency_cm-1": {"0 to 50": 18, "50 to 100": 38, "100 to 150": 27, "150 to 200": 6, "200 to 250": 5, "250 to 300": 3, "over 300": 3}, "percent_of_heat_by_branch": {"1": 20, "2": 39, "3": 25, "4": 3, "5": 2, "6": 2, "7 to 30": 9}, "modes_that_carry_the_most_heat": [{"branch": 3, "at": "q = (1/11, 0, 0)", "equivalent_wavevectors": 6, "frequency_cm-1": 56, "speed_km_per_s": 7.8, "lifetime_ps": 68, "percent_of_heat": 8.8}, {"branch": 2, "at": "q = (1/11, 0, 0)", "equivalent_wavevectors": 6, "frequency_cm-1": 31, "speed_km_per_s": 4.4, "lifetime_ps": 140, "percent_of_heat": 5.8}, {"branch": 2, "at": "q = (1/11, 0, 1/3)", "equivalent_wavevectors": 6, "frequency_cm-1": 45, "speed_km_per_s": 4.1, "lifetime_ps": 110, "percent_of_heat": 4.0}, {"branch": 3, "at": "q = (0, 0, 1/3)", "equivalent_wavevectors": 2, "frequency_cm-1": 57, "speed_km_per_s": 7.0, "lifetime_ps": 58, "percent_of_heat": 2.7}, {"branch": 2, "at": "q = (0, 1/11, 1/3)", "equivalent_wavevectors": 6, "frequency_cm-1": 44, "speed_km_per_s": 4.1, "lifetime_ps": 72, "percent_of_heat": 2.6}, {"branch": 1, "at": "q = (0, 1/11, 1/3)", "equivalent_wavevectors": 6, "frequency_cm-1": 44, "speed_km_per_s": 4.0, "lifetime_ps": 63, "percent_of_heat": 2.2}, {"branch": 3, "at": "q = (1/11, 1/11, 0)", "equivalent_wavevectors": 6, "frequency_cm-1": 96, "speed_km_per_s": 7.4, "lifetime_ps": 19, "percent_of_heat": 1.8}, {"branch": 3, "at": "q = (1/11, 0, 1/3)", "equivalent_wavevectors": 6, "frequency_cm-1": 77, "speed_km_per_s": 7.0, "lifetime_ps": 17, "percent_of_heat": 1.7}], "heat_capacity_weighted_anharmonic_linewidth_percent_of_frequency": 1.0, "cubic_forces_at_classical_thermal_displacements_percent_of_harmonic": 13, "four_phonon_percent_of_heat_carrying_phonons_scattering": 5, "tunnelling_percent_of_conductivity": 1}, "structure": {"cell": {"a": 4.942, "c": 13.746}, "sites": [["Co", "6c", 0, 0, 0.139], ["Mn", "6c", 0, 0, 0.3421], ["O", "18f", 0.0167, 0.3729, 0.9229]], "relaxed_in": "r²SCAN+U (U = 2.3 eV on Co and 1.7 eV on Mn)", "starting_structure": "a calculated one from the Materials Project"}, "ground_state": {"method": "r²SCAN+U", "program": "dft", "energy_above_hull_meV_per_atom": 0, "magnetic_order": "ferrimagnetic"}, "notes_on_the_results": {"notes": ["The conductivity would be 5% higher without four-phonon scattering, and 1% lower in the relaxation-time approximation.", "Our own correction for the longest sound waves, which phono3py's mesh samples poorly, gives 13% of the conductivity.", "By the fitted force constants, the lowest optical mode at Γ is 168 cm⁻¹, moving the atoms mostly along c, with 93% of its kinetic energy on Co; and the lowest mode of the waves that double the cell, at q = (0, 0, 3/2), is 105 cm⁻¹, moving the atoms mostly perpendicular to c, with 50% of its kinetic energy on Mn, 31% on O and 18% on Co.", "A separate calculation of its harmonic spectrum, by frozen waves, found no imaginary mode at its own wavevectors."]}, "run_times": {"this_property": ["Drawing of randomly displaced supercells: 1 s on 4 vCPUs (AMD EPYC).", "r²SCAN+U single point, 146 runs (spin-polarised): from 15 s (30 atoms, 18 k-points) to 2.4 min (50 atoms, 50 k-points) on 16 vCPUs (AMD EPYC), summing to 76 min.", "PBEsol+U single point, 5 runs (10 atoms, spin-polarised): from 7 s (4×4×4 k-mesh, light settings) to 23 s (432 k-points) on 4 vCPUs (AMD EPYC), summing to 56 s.", "PBEsol+U search for the lowest filling of the orbitals, 2 runs (10 atoms, 3×3×3 k-mesh, spin-polarised, light settings): 4 to 13 s each on 4 vCPUs (AMD EPYC).", "PBEsol+U relaxation (10 atoms, 100 k-points, spin-polarised, 6 steps): 15 s on 4 vCPUs (AMD EPYC).", "PBEsol+U single point with band energies (10 atoms, 432 k-points, bands at 142 k-points, spin-polarised): 10 s on 16 vCPUs (AMD EPYC).", "PBEsol+U single point with band energies, 2 runs (10 atoms, 432 k-points, spin-polarised): 18 s (bands at 57 k-points) and 19 s (bands at 38 k-points) on 4 vCPUs (AMD EPYC).", "PBEsol+U DFPT permittivity and Born charges with their ground state (10 atoms, 245 k-points, 384-point k-mesh for the field's response in a reduced basis, 2,240-point k-mesh for the sum of the electric susceptibility, spin-polarised): 4.5 min on 16 vCPUs (AMD EPYC).", "phono3py and FourPhonon, phonon Boltzmann transport with three-phonon scattering and randomly sampled four-phonon processes, after a fit of force constants to given forces (10 atoms, 1,089 three-phonon q-points): 5.1 min on 16 vCPUs (AMD EPYC).", "Together these used 23 vCPU-hours."]}}